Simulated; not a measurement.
{"formula": "C3H2CuN7", "space_group": "P2_1/c", "property": "refractive index and optical absorption", "method": {"name": "r²SCAN+rVV10 by independent particles, moved to HSE06's gap, without excitons, local fields, phonons or spin–orbit coupling", "program": "dft", "known_error": "In our tests on 54 crystals with direct gaps over 1.2 eV, it missed the refractive index measured below the gap by 3% on average, while Abbe numbers were about a quarter too high, and absorption near the edge was often only half the measured."}, "notes": ["Local fields would lower the index and the absorption most for light polarised perpendicular to its layers. In our tests on four layered semiconductors, that index less the one within the layers was 0.2 to 0.6 too high, so a large birefringence may be half the real one, and a small one many times too small or of the wrong sign.", "The onsets share the error of HSE06's gap. In our tests on 80 compounds of Cu or Ag, HSE06 missed the measured gap by 0.35 eV on average, and was usually too narrow.", "Coordinates of k are in the reciprocal axes of the conventional cell.", "The remaining notes are on the crystal's structure and ground state.", "The gap in r²SCAN+rVV10 is typically 20 to 30% too narrow, by our tests."], "values": {"refractive_index_at_long_wavelengths": 1.94, "electronic_permittivity": 3.75, "refractive_index_at_589_nm": 2.0, "refractive_index_at_589_nm_by_polarisation": {"at 37° from c": 1.74, "at 53° from a": 2.1, "along b": 2.14}, "birefringence_at_long_wavelengths": 0.369, "birefringence_at_589_nm": 0.408, "abbe_number": 18, "onset_of_direct_absorption_at_1_per_μm_eV": 3.69, "onset_above_band_gap_eV": 0.05, "onset_of_direct_absorption_at_10_per_μm_eV": 3.84, "direct_absorption_at_589_nm_per_μm": 0, "efficiency_of_an_ideal_solar_cell_0.5_μm_thick_by_direct_absorption_percent": 0.6}, "structure": {"cell": {"a": 8.326, "b": 9.816, "c": 6.521, "beta": 106.11}, "sites": [["Cu", "4e", 0.0905, 0.1679, 0.0682], ["C", "4e", 0.2016, 0.5002, 0.9769], ["C", "4e", 0.3241, 0.094, 0.6015], ["C", "4e", 0.4454, 0.6639, 0.6997], ["N", "4e", 0.0248, 0.5995, 0.723], ["N", "4e", 0.0581, 0.6789, 0.8938], ["N", "4e", 0.1144, 0.0154, 0.2717], ["N", "4e", 0.1701, 0.6196, 0.0547], ["N", "4e", 0.3066, 0.2289, 0.6039], ["N", "4e", 0.4567, 0.2287, 0.2294], ["N", "4e", 0.4745, 0.05, 0.7239], ["H", "4e", 0.3196, 0.6717, 0.5968], ["H", "4e", 0.4817, 0.1239, 0.2507]], "relaxed_in": "r²SCAN+rVV10", "starting_structure": "a measured one from the Crystallography Open Database"}, "ground_state": {"method": "r²SCAN+rVV10", "program": "dft", "energy_above_hull_meV_per_atom": 245, "magnetic_order": "none"}, "notes_on_the_results": {"notes": ["Every transition is moved up by 1.33 eV, which makes the least direct gap 3.65 eV, as in HSE06. That is also its band gap, to within 0.02 eV.", "The transition across r²SCAN+rVV10's least direct gap, at the zone-boundary point k = (0.5, 0, 0), is forbidden or nearly so: its Kane energy 2|p|²/m is under 0.01 eV. The first transition at that point whose mean Kane energy is 1 eV or more lies 2.73 eV higher.", "Some polarisation reaches 1 per μm at 3.68 eV, and at 3.80 eV all of them do, a spread of 0.12 eV. The first polarisation lies along b and the last at 41° from c, 90° apart.", "Up to 11 eV, the mean ε₂, smoothed by 0.1 eV, has 6 peaks, of which the lowest in energy and the most prominent are 3.6 at 4.4 eV, 3.6 at 6.4 eV, 3.8 at 6.8 eV and 3.4 at 7.5 eV.", "The remaining notes are on the crystal's structure and ground state.", "Its volume ends 6% smaller than in the measured structure from which it began. The calculation leaves out thermal and zero-point expansion."]}, "run_times": {"this_property": ["HSE06 single point with band energies (52 atoms, 24 k-points, bands at 5 k-points): 42 s on 32 vCPUs (AMD EPYC).", "r²SCAN+rVV10 single point with independent-particle optics (52 atoms, 36 k-points, 18-point k-mesh for the optics, 261 bands, k·p interpolation between the k-points): 41 s on 16 vCPUs (Intel Xeon).", "r²SCAN+rVV10 single point with independent-particle optics (52 atoms, 36 k-points, 1 k-point for the optics, 68 empty bands): 38 s on 16 vCPUs (AMD EPYC).", "Together these used 43 vCPU-minutes."]}}